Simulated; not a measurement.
{"formula": "K3NaTl2Cl6", "space_group": "C2/m", "property": "electric field gradients and quadrupole couplings", "method": {"name": "r²SCAN+rVV10", "program": "dft", "known_error": "In our tests on 74 crystals, 83 quadrupole couplings of various elements lay typically 10% from the measured ones, and within 25% four times in five, though small ones can be far off."}, "notes": ["The gradients are for atoms at rest. Vzz is the tensor's principal value of largest size. A coupling is the size of eQVzz/h, for the isotope's tabulated quadrupole moment Q (Stone, IAEA, INDC(NDS)-0833, 2021). A site's number counts its element's sites in the structure's order.", "Spin–orbit coupling is left out, which can move the gradients at and beside Tl. In our tests it moved some heavy elements' by next to nothing, and Bi's in Bi₂Se₃ by over half.", "We haven't compared a gradient at Tl with measurement, so the known error doesn't cover it.", "The remaining notes are on the crystal's structure and ground state.", "Without spin–orbit coupling, the gap in r²SCAN+rVV10 of a halide of Tl or Pb is typically about 10% too narrow.", "With spin–orbit coupling a gap in r²SCAN+rVV10 is usually too narrow, so it needn't be nearer the real one than the gap without."], "caution": "Some of these results are doubtful; see the notes after them.", "values": {"sites": {"K1": {"Vzz_1e21_V_per_m2": 1.5, "asymmetry": 0.83, "isotope": "39K", "quadrupole_coupling_size_MHz": 2.19, "highest_NQR_line_MHz": 1.22}, "K2": {"Vzz_1e21_V_per_m2": -0.67, "asymmetry": 0.8, "isotope": "39K", "quadrupole_coupling_size_MHz": 0.977, "highest_NQR_line_MHz": 0.538}, "Na": {"Vzz_1e21_V_per_m2": -0.08, "asymmetry": 0.18, "isotope": "23Na", "quadrupole_coupling_size_MHz": 0.2, "highest_NQR_line_MHz": 0.101}, "Tl": {"Vzz_1e21_V_per_m2": 2.05, "asymmetry": 0.06}, "Cl1": {"Vzz_1e21_V_per_m2": -0.41, "asymmetry": 0.15, "Vzz_axis": "at 64° to its shortest bond (to Na)", "isotope": "35Cl", "quadrupole_coupling_size_MHz": 0.819, "highest_NQR_line_MHz": 0.411}, "Cl2": {"Vzz_1e21_V_per_m2": -0.28, "asymmetry": 0.81, "Vzz_axis": "at 82° to its shortest bond (to Na)", "isotope": "35Cl", "quadrupole_coupling_size_MHz": 0.553, "highest_NQR_line_MHz": 0.305}}}, "structure": {"cell": {"a": 7.636, "b": 13.194, "c": 7.496, "beta": 109.92}, "sites": [["K", "2a", 0, 0, 0], ["K", "4g", 0, 0.3271, 0], ["Na", "2d", 0, 0.5, 0.5], ["Tl", "4h", 0, 0.1645, 0.5], ["Cl", "4i", 0.2742, 0, 0.7468], ["Cl", "8j", 0.2367, 0.3448, 0.7457]], "relaxed_in": "r²SCAN+rVV10", "starting_structure": "a calculated one from the Alexandria database"}, "ground_state": {"method": "r²SCAN+rVV10", "program": "dft", "energy_above_hull_meV_per_atom": 32, "magnetic_order": "none"}, "notes_on_the_results": {"notes": ["By Löwdin's projections, Cl1's p orbital along the axis of Vzz holds 1.89 electrons, and the two across it 1.89 each on average; Cl2's p orbital along the axis of Vzz holds 1.88 electrons, and the two across it 1.90 each on average. These counts move charge from anions to cations, so they compare only between sites with like neighbours, and to about 0.03 electron. In our tests an imbalance of under 0.2 electron followed the gradient poorly.", "Where the asymmetry is near 1, Vzz's sign and axis say little."]}, "run_times": {"this_property": ["r²SCAN+rVV10 single point with electric field gradients (12 atoms, 5×5×5 k-mesh): 4 s on 16 vCPUs (AMD EPYC).", "r²SCAN+rVV10 single point (12 atoms, 5×5×5 k-mesh): 16 s on 16 vCPUs (Intel Xeon).", "Together these used 5.3 vCPU-minutes."]}}